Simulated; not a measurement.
{"series": "Reduction of M(IV) with 2 × fluoride, at a net charge of −2, to M(II), with a proton for each electron", "what_changes": "the element M", "about": "These values are gathered from the members' own records, and the series may have further members that aren't given here. A pair of members is compared in the methods that have both. The methods disagree on it if two put it in opposite orders, each by more than any stated margin, and it's otherwise too close to tell if one is within that margin. Signs are counted likewise. A percentage is null where the mean size is within the margin. Agreement between methods doesn't show that they're right.", "quantities": [{"quantity": "standard potential against the hydrogen electrode, in V, with 12 outer waters", "methods_and_checks": ["Single points in def2-TZVPD and SMD water, with any CCSD(T) in a local approximation (DLPNO) and near its basis limit, on B3LYP-D4's structures and vibrations of the lowest forms that a learned potential proposed, at 25 °C. Any CCSD(T) has ωB97M-V's outer waters. All methods share their arrangements, which scatter by about 6 kJ/mol a solute, so small differences between members may be chance. Against 76 potentials that were measured, or follow from measured constants, ωB97M-V's values with 12 outer waters were 0.20 V off on average (34% of their mean size), with a mean error of +0.12. The other methods' average misses were: PBE0-D3(BJ) 0.19, r²SCAN-D4 0.31, CCSD(T) 0.08 (on 12). Between like-charged cases that differ only in the ion or the ligand, the 104 changes were off by 35% of their measured mean size, and 96% of the 83 of 0.2 V or more had the right sign. Within one oxidation state, the 46 changes were off by 14% of their measured mean size, and 100% of the 35 of 0.2 V or more had the right sign. The check of ωB97M-V, whose marks were 0.3 V, 50% and 85%, was passed."], "members": [{"member": "Ge", "note": "[GeF₂(OH)₄]²⁻ + 2 H⁺ + 2 e⁻ ⇌ [GeOF₂]²⁻ + 3 H₂O.", "ωB97M-V": -0.4, "PBE0-D3(BJ)": -0.26, "r²SCAN-D4": -0.43, "CCSD(T)": -0.22}, {"member": "Sn", "note": "[SnF₂(OH)₄]²⁻ + 2 H⁺ + 2 e⁻ ⇌ [SnF₂(OH)₂]²⁻ + 2 H₂O.", "ωB97M-V": -0.04, "PBE0-D3(BJ)": 0.08, "r²SCAN-D4": -0.08, "CCSD(T)": -0.12}], "agreement": {"margin": 0.05, "all methods": {"on_each_member's_sign": {"agree": 1, "disagree": 1}, "on_each_pair's_order": {"agree": 1, "disagree": 0}}, "PBE0-D3(BJ) against ωB97M-V": {"on_each_member's_sign": {"agree": 1, "disagree": 0, "too_close_to_tell": 1}, "on_each_pair's_order": {"agree": 1, "disagree": 0}, "mean_difference": 0.13, "mean_absolute_difference_as_percent_of_the_mean_size": 59.1, "mean_absolute_difference_in_changes_between_members_as_percent_of_their_mean_size": 5.6}, "r²SCAN-D4 against ωB97M-V": {"on_each_member's_sign": {"agree": 1, "disagree": 0, "too_close_to_tell": 1}, "on_each_pair's_order": {"agree": 1, "disagree": 0}, "mean_difference": -0.035, "mean_absolute_difference_as_percent_of_the_mean_size": 15.9, "mean_absolute_difference_in_changes_between_members_as_percent_of_their_mean_size": 2.8}, "CCSD(T) against ωB97M-V": {"on_each_member's_sign": {"agree": 1, "disagree": 0, "too_close_to_tell": 1}, "on_each_pair's_order": {"agree": 1, "disagree": 0}, "mean_difference": 0.05, "mean_absolute_difference_as_percent_of_the_mean_size": 59.1, "mean_absolute_difference_in_changes_between_members_as_percent_of_their_mean_size": 72.2}}}, {"quantity": "standard potential against the hydrogen electrode, in V, with no outer waters", "methods_and_checks": ["Single points in def2-TZVPD and SMD water, with any CCSD(T) in a local approximation (DLPNO) and near its basis limit, on B3LYP-D4's structures and vibrations of the lowest forms that a learned potential proposed, at 25 °C. Each species' form was chosen by ωB97M-V, allowing for outer waters, and so needn't be its lowest without them, or in another method. Against 76 potentials that were measured, or follow from measured constants, ωB97M-V's values with no outer waters were 0.47 V off on average (83% of their mean size), with a mean error of +0.43. The other methods' average misses were: PBE0-D3(BJ) 0.36, r²SCAN-D4 0.27, LC-ωPBE-D3(BJ) 0.44, CCSD(T) 0.29 (on 12). Between like-charged cases that differ only in the ion or the ligand, the 104 changes were off by 29% of their measured mean size, and 99% of the 83 of 0.2 V or more had the right sign. Within one oxidation state, the 46 changes were off by 18% of their measured mean size, and 100% of the 35 of 0.2 V or more had the right sign. The check of ωB97M-V, whose marks were 0.3 V, 50% and 85%, was missed."], "members": [{"member": "Ge", "note": "[GeF₂(OH)₄]²⁻ + 2 H⁺ + 2 e⁻ ⇌ [GeOF₂]²⁻ + 3 H₂O.", "ωB97M-V": -0.43, "PBE0-D3(BJ)": -0.38, "r²SCAN-D4": -0.55, "LC-ωPBE-D3(BJ)": -0.47, "CCSD(T)": -0.25}, {"member": "Sn", "note": "[SnF₂(OH)₄]²⁻ + 2 H⁺ + 2 e⁻ ⇌ [SnF₂(OH)₂]²⁻ + 2 H₂O.", "ωB97M-V": -0.09, "PBE0-D3(BJ)": -0.02, "r²SCAN-D4": -0.18, "LC-ωPBE-D3(BJ)": -0.17, "CCSD(T)": -0.16}], "agreement": {"margin": 0.05, "all methods": {"on_each_member's_sign": {"agree": 1, "disagree": 0, "too_close_to_tell": 1}, "on_each_pair's_order": {"agree": 1, "disagree": 0}}, "PBE0-D3(BJ) against ωB97M-V": {"on_each_member's_sign": {"agree": 1, "disagree": 0, "too_close_to_tell": 1}, "on_each_pair's_order": {"agree": 1, "disagree": 0}, "mean_difference": 0.06, "mean_absolute_difference_as_percent_of_the_mean_size": 23.1, "mean_absolute_difference_in_changes_between_members_as_percent_of_their_mean_size": 5.9}, "r²SCAN-D4 against ωB97M-V": {"on_each_member's_sign": {"agree": 2, "disagree": 0}, "on_each_pair's_order": {"agree": 1, "disagree": 0}, "mean_difference": -0.105, "mean_absolute_difference_as_percent_of_the_mean_size": 40.4, "mean_absolute_difference_in_changes_between_members_as_percent_of_their_mean_size": 8.8}, "LC-ωPBE-D3(BJ) against ωB97M-V": {"on_each_member's_sign": {"agree": 2, "disagree": 0}, "on_each_pair's_order": {"agree": 1, "disagree": 0}, "mean_difference": -0.06, "mean_absolute_difference_as_percent_of_the_mean_size": 23.1, "mean_absolute_difference_in_changes_between_members_as_percent_of_their_mean_size": 11.8}, "CCSD(T) against ωB97M-V": {"on_each_member's_sign": {"agree": 2, "disagree": 0}, "on_each_pair's_order": {"agree": 1, "disagree": 0}, "mean_difference": 0.055, "mean_absolute_difference_as_percent_of_the_mean_size": 48.1, "mean_absolute_difference_in_changes_between_members_as_percent_of_their_mean_size": 73.5}}}]}